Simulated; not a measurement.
{"formula": "La3BiO6", "space_group": "R-3", "property": "large polarons", "method": {"name": "r²SCAN, by Fröhlich's model and Feynman's solution of it, from the band masses, the Born charges and the vibrations at Γ", "program": "dft", "known_error": "In our tests on six simple semiconductors and halides, the electrons' coupling lay within 20% of the value that follows from measurements in five (listed by Devreese, arXiv:cond-mat/0004497) and was half of it in CuCl (whose measured phonon we took from memory), and holes, edges of d or f bands and compounds of Pb, Bi or Po weren't tested."}, "notes": ["Spin–orbit coupling is left out. Where an edge is made of the levels of Bi, other than s levels, it can change that carrier's mass severalfold, and the other values change with the mass.", "Masses are in electron masses, at the polar phonons' energy from each band edge, and α is the Fröhlich coupling. The model leaves out short-range forces, which can trap a carrier whatever its α.", "Here k is in the reciprocal vectors of the cell that is given.", "The remaining notes are on the crystal's structure and ground state.", "With spin–orbit coupling a gap in r²SCAN is usually too narrow, so it needn't be nearer the real one than the gap without."], "caution": "Some of these results are doubtful; see the notes after them.", "structure": {"cell": {"a": 10.253, "c": 11.95}, "sites": [["La", "18f", 0.0389, 0.2656, 0.2087], ["Bi", "3a", 0, 0, 0], ["Bi", "3b", 0, 0, 0.5], ["O", "18f", 0.028, 0.1879, 0.8713], ["O", "18f", 0.0287, 0.2192, 0.4045]], "relaxed_in": "r²SCAN", "starting_structure": "a calculated one from the Alexandria database"}, "values": {"electron_frohlich_coupling": 6.73, "electron_polaron_binding_meV": null, "electron_polaron_mass_m_e": null, "hole_frohlich_coupling": 7.26, "hole_polaron_binding_meV": null, "hole_polaron_mass_m_e": null, "mean_longitudinal_polar_phonon_meV": 42}, "ground_state": {"method": "r²SCAN", "program": "dft", "energy_above_hull_meV_per_atom": 56, "magnetic_order": "none"}, "notes_on_the_results": {"notes": ["ε∞ is 4.50 and ε₀ is too large to be sure of, and 1/ε∞ − 1/ε₀, as a mean over directions, is 0.216. The longitudinal polar modes that screen most lie between 9 and 66 meV. One mean stands for them only roughly.", "Electrons, at a point near k = (0, 0, 0.47): the conductivity mass is 2.3, and α uses ⟨√m⟩² = 2.6. Summed over the polar modes, α is 6.73, and with a mean phonon of 42 meV the length √(ħ/2mω) is 5.9 Å. The polaron is bound by 328 meV, and its mass is 60. With the band's anisotropy, the coupling is taken to add to the polaron's mass as α = 7.75 would in a round band. By direction and band, the masses run from about 1.2 to 4.2 or more, so one mass stands for them only roughly. The polaron's binding and mass count as no value, since so strongly coupled a carrier may well trap itself and hop, which a large polaron's model doesn't describe.", "Holes, at a point near k = (0, 0, 1): the conductivity mass is 2.8, and α uses ⟨√m⟩² = 3.0. Summed over the polar modes, α is 7.26, and with a mean phonon of 42 meV the length √(ħ/2mω) is 5.5 Å. The polaron is bound by 361 meV, and its mass is 78. The polaron's binding and mass count as no value, since so strongly coupled a carrier may well trap itself and hop, which a large polaron's model doesn't describe. At 0.35 Å⁻¹ from this edge the band is still within 0.03 eV of it, where even the heaviest fitted mass would put it 0.11 eV away. So these carriers are heavier along that way than the model takes them to be, and their values are rough.", "The lowest vibration at Γ, at 19 cm⁻¹, is too near zero to tell whether the crystal would distort.", "The remaining notes are on the crystal's structure and ground state.", "Without spin–orbit coupling, a wide gap in r²SCAN of an oxide of Bi is typically within about 10% of the measured edge of absorption."]}, "run_times": {"this_property": ["r²SCAN DFPT Γ-point phonons, permittivity and Born charges with their ground state (20 atoms, 32 k-points, further k-points of its own for the field's response): 5.0 min on 4 vCPUs (Intel Xeon Platinum 8488C).", "r²SCAN DFPT Γ-point phonons with their ground state (20 atoms, 108 k-points): 5 s on one H100 GPU.", "r²SCAN single point with band energies, 2 runs (20 atoms, 32 k-points): 21 s (bands at 134 k-points) and 25 s (bands at 133 k-points) on 16 vCPUs (AMD EPYC).", "r²SCAN single point with band energies (20 atoms, 32 k-points, bands at 1 k-point): 7 s on 4 vCPUs (AMD EPYC).", "Together these used 33 vCPU-minutes and 5 s of an H100."]}}